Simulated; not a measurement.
{"formula": "Zn2Sn2AsP3", "space_group": "C2", "property": "refractive index and optical absorption", "method": {"name": "r²SCAN by independent particles, moved to HSE06's gap, without excitons, local fields, phonons or spin–orbit coupling", "program": "dft", "known_error": "In our tests on 54 crystals with direct gaps over 1.2 eV, it missed the refractive index measured below the gap by 3% on average, while Abbe numbers were about a quarter too high, and absorption near the edge was often only half the measured."}, "notes": ["The onsets share the error of HSE06's gap. In our tests on 150 semiconductors to which it gave 1 to 4 eV, HSE06 missed the measured gap by 0.3 eV on average, and was up to about 1 eV too narrow in ionic ones."], "caution": "Some of these results are doubtful; see the notes after them.", "values": {"refractive_index_at_long_wavelengths": 3.23, "electronic_permittivity": 10.4, "refractive_index_at_589_nm": 3.8, "refractive_index_at_589_nm_by_polarisation": {"at 57° from c": 3.76, "along b": 3.82, "at 31° from a": 3.84}, "birefringence_at_long_wavelengths": 0.039, "birefringence_at_589_nm": 0.083, "abbe_number": null, "onset_of_direct_absorption_at_1_per_μm_eV": 1.47, "onset_above_band_gap_eV": 0.07, "onset_of_direct_absorption_at_10_per_μm_eV": 2.4, "direct_absorption_at_589_nm_per_μm": 5.5, "efficiency_of_an_ideal_solar_cell_0.5_μm_thick_by_direct_absorption_percent": 30.0}, "structure": {"cell": {"a": 12.779, "b": 5.695, "c": 5.709, "beta": 116.54}, "sites": [["Zn", "4c", 0.1292, 0, 0.8696], ["Sn", "4c", 0.1258, 0.5119, 0.3793], ["As", "2a", 0, 0.2292, 0], ["P", "2b", 0, 0.7795, 0.5], ["P", "4c", 0.2501, 0.258, 0.7694]], "relaxed_in": "r²SCAN", "starting_structure": "a calculated one from the Open Quantum Materials Database"}, "ground_state": {"method": "r²SCAN", "program": "dft", "energy_above_hull_meV_per_atom": 3, "magnetic_order": "none"}, "notes_on_the_results": {"notes": ["Every transition is moved up by 0.40 eV, which makes the least direct gap 1.40 eV, as in HSE06. That is also its band gap.", "The transition across r²SCAN's least direct gap, at Γ, is allowed: its Kane energy 2|p|²/m is 4.3 eV, as a mean over polarisations. Another strong transition lies only 0.04 eV higher, and isn't counted.", "The polarisations' onsets lie close together: their spread, from where one reaches 1 per μm to where all do, is 0.06 eV.", "Up to 8 eV, the mean ε₂, smoothed, has peaks of 12 at 2.9 eV and 18 at 4.9 eV.", "Light of 589 nm lies above the direct gap, so the index there is the real part of a complex one, which we haven't tested and which can change fast with the wavelength. The mean index rises by 0.6302 from 656 to 486 nm, for an Abbe number of 4.5, which doesn't count, since the crystal absorbs at or near those wavelengths.", "Sunlight (AM1.5G) offers 32.9 mA/cm² above the band gap of 1.40 eV, of which a film 500 nm thick on a mirror, with no reflection at its front, absorbs 29.6. With only the radiative loss of a perfect absorber with that gap, a film's efficiency would be 30.0%.", "The remaining notes are on the crystal's structure and ground state.", "At its size, the gap in r²SCAN is typically 20 to 40% too narrow, by our tests, and can be under half the real one."]}, "run_times": {"this_property": ["HSE06 single point with band energies (8 atoms, 75 k-points, bands at 3 k-points): 50 s on 16 vCPUs (AMD EPYC).", "r²SCAN single point with independent-particle optics, 2 runs (8 atoms, 200 k-points): 39 s (1 k-point for the optics, 13 empty bands) and 20 min (35 empty bands) on 4 vCPUs (Intel Xeon).", "Together these used 94 vCPU-minutes."]}}